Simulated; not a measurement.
{"formula": "YCuOSe", "space_group": "P4/nmm", "property": "point defect", "of": {"defect": "Se on O's site"}, "method": {"name": "r²SCAN supercell at one k-point, searched from several starting structures in PBEsol, corrected for its size, and set against HSE06's band edges", "program": "VASP 6.6.1, with our DFT code for the band edges and the permittivity, and pydefect 0.10.1 for the correction"}, "notes": ["Charges from +2 to −2 were calculated, in a supercell of 64 atoms whose images lie 11.0 Å apart. There, at one mean-value k-point, away from Γ, VASP relaxed 14 defect structures with PBEsol, and then, with r²SCAN, the best at each charge that the defect held. A relaxation stops, often at its first step in the second functional, once it is predicted to gain under 4 meV more in the first or 8 meV in the second, and that gain is counted. One that runs out of steps may have up to 50 meV left. The size correction (after Kumagai and Oba) uses a static permittivity of 14 to 21 by axis.", "O₂ is taken as no richer than at 1000 K and 1 bar, and all else is at 0 K.", "An electron that might trap itself beside it wasn't sought. Only the nearest neighbours are listed, so longer bonds may be left out. HSE06 often makes so wide a gap too narrow, by a few tenths of an eV or, in the widest, by over 2 eV, so levels may lie further from one edge or both than is given, and one just inside the true gap may be missed. The edges' error also passes into the formation energies of charged states, and of those with a shallow or localised carrier.", "The remaining notes are on the crystal's structure and ground state.", "r²SCAN puts Cu's and Ag's filled d levels too high, so such a compound's gap is typically 0.6 to 1.1 eV too narrow, and can close."], "values": {"host_band_gap_eV": 2.43, "stable_charges": [0], "transition_levels": [], "formation_energy_with_fermi_level_at_valence_band_top_eV": {"0": 3.57, "-1": 6.13, "-2": 8.5}, "formation_energy_with_fermi_level_in_mid_gap_eV": 3.57, "growth_for_these_energies": {"favours_the_defect": "most", "chemical_potentials_from_elements_at_0_K_eV": {"Se": -0.48, "O": -3.54}, "in_equilibrium_with": ["the phases into which the crystal would decompose, in its place", "solid Y₂O₂Se from the Materials Project", "solid Y₂Se₃ from the Materials Project"]}, "opposite_growth": {"chemical_potentials_from_elements_at_0_K_eV": {"Se": -0.48, "O": -2.73}, "in_equilibrium_with": ["the phases into which the crystal would decompose, in its place", "solid Y₂O₂Se from the Materials Project", "solid Y₂O₃ from the Materials Project"], "adds_to_formation_energy_eV": 0.8}}, "structure": {"origin_choice": 2, "cell": {"a": 3.872, "c": 8.737}, "sites": [["Y", "2c", 0.25, 0.25, 0.3723], ["Cu", "2a", 0.75, 0.25, 0], ["O", "2b", 0.75, 0.25, 0.5], ["Se", "2c", 0.25, 0.25, 0.8185]], "relaxed_in": "r²SCAN", "starting_structure": "a calculated one from the Materials Cloud three-dimensional crystals database, as copied in the data set Massive Atomic Diversity"}, "ground_state": {"method": "r²SCAN", "program": "our DFT code", "energy_above_hull_meV_per_atom": 13, "magnetic_order": "none"}, "notes_on_the_results": {"notes": ["Aligned by the mean electrostatic potential, HSE06's valence-band top lies 0.61 eV below r²SCAN's, and its conduction-band bottom 0.06 eV above r²SCAN's, whose gap is 1.77 eV with the supercell's settings. Unless it is said below, a deep level stays put while those edges move, so its depth changes by that edge's shift.", "The defect is neutral at every Fermi level, with no level in the gap. No negative state was found to be stable in the gap (though the crossing (0/−2) lies only 0.03 eV inside the conduction band).", "At a charge of 0, it has 4 Y at 2.56 Å and 4 O at 2.81 to 2.84 Å, where O had 4 Y at 2.23 Å and 4 O at 2.74 Å.", "At a charge of −2 it or the atoms near it can rearrange, but the best such structure that was found misses being stable by 0.07 eV where it comes nearest: it has 4 Y at 2.55 to 2.58 Å and 4 O at 2.79 to 2.87 Å, where O had 4 Y at 2.23 Å and 4 O at 2.74 Å, and 2 Cu atoms have moved 1.0 Å towards the defect's site.", "These energies put the crystal 13 meV per atom above its competing phases of other formulas, which is within the functional's error, so it is taken as level with them, which narrows the chemical potentials' range or fixes them."], "on_the_method": {"known_error": "This sort of defect wasn't checked systematically, but donors' levels deeper than 0.1 eV were 0.4 eV from measured ones on average, and anion vacancies' 0.6 eV; formation energies were 0.5 eV off for Schottky and Frenkel pairs, nearly all in halides, and a like calculation of neutral oxygen vacancies was 0.8 eV off."}}, "run_times": {"this_property": ["Our DFT code, r²SCAN single point (8 atoms, 72 k-points): 7 s on 4 vCPUs (AMD EPYC).", "Our DFT code, HSE06 single point with band energies (8 atoms, 72 k-points, bands at 1 k-point): 24 s on 16 vCPUs (AMD EPYC).", "Our DFT code, r²SCAN single point with band energies (8 atoms, 128 k-points, bands at 4 k-points): 8 s on 4 vCPUs (AMD EPYC).", "Our DFT code, r²SCAN DFPT Γ-point phonons, permittivity and Born charges with their ground state (8 atoms, 100 k-points, further k-points of its own for the field's response): 24 s on 16 vCPUs (AMD EPYC).", "pydefect, finite-size charge corrections, 13 runs: 2 to 3 s each on 4 vCPUs (AMD EPYC), summing to 33 s.", "Its runs, timed or not, include those on the perfect crystal, and any on an element, but not those behind its hull of competing phases."]}}